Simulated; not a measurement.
{"formula": "Mg6PdSn", "space_group": "P4/mmm", "property": "relaxed structure and formation energy", "method": {"name": "r²SCAN", "program": "dft", "known_error": "On alloys and other crystals with few anions or none in our tests, it missed measured formation enthalpies by 0.05 eV per atom and volumes by 1.5% on average. Its competing phases and elements may have used any of our builds. Put on one zero, their energies agreed within 0.13 meV per atom in nine of ten, but about one magnetic run in fifty ended in another state."}, "notes": ["A learned potential took the relaxation's first steps, and DFT finished it. No distortion of lower symmetry was looked for, except any that an order of spins or orbitals brings, so the crystal may be unstable against one.", "The values with spin–orbit coupling rest on a further run, with no atom moved. All the others leave it out.", "The hull is built from a list of measured and predicted phases of these elements, in the same method. Most of those were relaxed by a learned potential and then loosely by DFT, which in a few left the potential's cell as it was.", "In our tests the cohesive energies of 22 transition metals missed by 0.4 eV per atom on average, and a compound carries its elements' errors in proportion.", "The states at the Fermi level are averaged over about 0.1 eV.", "A label such as Mg1 counts that element's sites, in the structure's order.", "The formation energy is relative to hcp Mg, fcc Pd (ferromagnetic in r²SCAN, unlike the real metal; the moments lower that metal by about 10 meV per Pd atom) and grey Sn.", "Our list of phases has no other structure of this formula, so none was compared.", "r²SCAN puts grey tin, the reference for Sn, about 0.1 eV per atom too far below white tin, the metal (against the real difference in Mehl et al., arXiv:2010.07168). So a metal's formation energy can be about 0.1 eV too high for each Sn atom, as our fit to measured intermetallics also finds, with a wide scatter. That changes its energy above the hull only where elemental Sn is a competing phase."], "values": {"formation_energy_eV_per_atom": -0.234, "energy_above_hull_meV_per_atom": 80, "cohesive_energy_eV_per_atom": 2.44, "band_gap_eV": 0.0, "states_at_fermi_level_per_eV_per_atom": 0.32, "unenhanced_sommerfeld_coefficient_mJ_per_K2_per_mol_of_atoms": 0.75, "density_g_per_cm3": 3.83, "volume_Å3_per_atom": 20.09, "magnetic_order": "none", "formation_energy_with_spin_orbit_eV_per_atom": -0.233, "band_gap_with_spin_orbit_eV": 0.0, "states_at_fermi_level_with_spin_orbit_per_eV_per_atom": 0.32, "dimensions_of_bonding": 3, "is_polar": false, "nearest_neighbours_Å": {"Mg–Mg": 2.93, "Mg–Pd": 2.93, "Mg–Sn": 3.06}, "neighbours": {"Mg1": "8 Mg at 2.93 Å and 4 Pd at 3.06 Å [cuboctahedron]", "Mg2": "4 Sn at 3.06 Å and 8 Mg at 3.17 Å", "Mg3": "8 Mg (2 at 2.93, 4 at 3.06 and 2 at 3.17 Å), 2 Pd at 2.93 Å and 2 Sn at 3.17 Å [cuboctahedron]", "Pd": "12 Mg (8 at 2.93 and 4 at 3.06 Å) [cuboctahedron]", "Sn": "12 Mg (4 at 3.06 and 8 at 3.17 Å) [cuboctahedron]"}, "lowest_mixture_of_other_formulas": [{"formula": "Mg26Pd7", "space_group": "Fm-3", "share_of_atoms": 0.589, "formation_energy_eV_per_atom": -0.366, "structure_is_by_analogy": true}, {"formula": "Mg2Sn", "space_group": "Fm-3m", "share_of_atoms": 0.375, "formation_energy_eV_per_atom": -0.26, "structure_is_from": "the Materials Project"}, {"formula": "Mg", "share_of_atoms": 0.036}], "energy_above_that_mixture_meV_per_atom": 80}, "structure": {"cell": {"a": 4.325, "c": 8.592}, "sites": [["Mg", "1a", 0, 0, 0], ["Mg", "1b", 0, 0, 0.5], ["Mg", "4i", 0, 0.5, 0.2306], ["Pd", "1c", 0.5, 0.5, 0], ["Sn", "1d", 0.5, 0.5, 0.5]], "relaxed_in": "r²SCAN", "before_relaxation": {"source": "a calculated one from the Alexandria database", "space_group": "P4/mmm", "cell": {"a": 4.342, "c": 8.706}, "sites": [["Mg", "1a", 0, 0, 0], ["Mg", "1b", 0, 0, 0.5], ["Mg", "4i", 0, 0.5, 0.2287], ["Pd", "1c", 0.5, 0.5, 0], ["Sn", "1d", 0.5, 0.5, 0.5]]}}, "notes_on_the_results": {"notes": ["No moments survive from a start with parallel spins."]}, "run_times": {"relaxation_and_ground_state": ["The learned potential PET-MAD, first guess at the structure, which DFT may not use (8 atoms): 8 s on 4 vCPUs (AMD EPYC).", "r²SCAN single point, 4 runs (8 atoms): from 6 s (192 k-points, light settings) to 11 s (512 k-points) on 4 vCPUs (AMD EPYC), summing to 34 s.", "r²SCAN relaxation (8 atoms, 216 k-points, 5 steps): 15 s on 4 vCPUs (AMD EPYC).", "r²SCAN relaxation (8 atoms, 512 k-points, 4 steps): 8 s on 16 vCPUs (AMD EPYC).", "r²SCAN single point with band energies (8 atoms, 294 k-points, bands at 144 k-points): 14 s on 4 vCPUs (AMD EPYC).", "r²SCAN single point with density of states (8 atoms, 128 k-points, 1,024-point k-mesh for the density of states): 13 s on 4 vCPUs (AMD EPYC).", "r²SCAN+SOC single point with density of states (8 atoms, 128 k-points, 1,024-point k-mesh for the density of states): 14 s on 16 vCPUs (AMD EPYC).", "Together these used 11 vCPU-minutes."]}}